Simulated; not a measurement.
{"formula": "FrAuBr4", "space_group": "P2_1/c", "property": "Mössbauer parameters", "of": {"nucleus": "197Au"}, "method": {"name": "r²SCAN+rVV10", "program": "dft", "known_error": "Those of linear gold(I) were 11 to 38% too small, and those of square-planar gold(III) up to 1.9 mm/s off, most of all where the measured one is near zero."}, "notes": ["Spin–orbit coupling is left out, which can move the gradients at and beside Au. In our tests it moved some heavy elements' by next to nothing, and Bi's in Bi₂Se₃ by over half.", "The remaining notes are on the crystal's structure and ground state.", "Nearly all the compounds of Fr from which the hull is built are copies of like elements' compounds, so a missing competing phase is likelier than usual.", "In our tests on compounds of Rh, Ir, Pd, Pt or Au with oxygen or a halogen, the gap in r²SCAN+rVV10 was typically 30 to 50% narrower than HSE06's, which may itself be too wide.", "With spin–orbit coupling a gap in r²SCAN+rVV10 is usually too narrow, so it needn't be nearer the real one than the gap without."], "structure": {"cell": {"a": 7.625, "b": 6.472, "c": 10.464, "beta": 122.08}, "sites": [["Fr", "2a", 0, 0, 0], ["Au", "2d", 0.5, 0, 0.5], ["Br", "4e", 0.1271, 0.0081, 0.3933], ["Br", "4e", 0.4516, 0.7117, 0.3311]], "relaxed_in": "r²SCAN+rVV10", "starting_structure": "a guess, made by putting other elements into another crystal's structure, with its cell estimated from like compounds, by learned potentials and a fit to DFT's volumes"}, "values": {"sites": {"Au": {"isomer_shift_mm_per_s": null, "quadrupole_splitting_mm_per_s": 0.5, "Vzz_1e21_V_per_m2": 4.57, "asymmetry": 0.47, "Vzz_axis": "at 89° to its shortest bond (to Br)"}}}, "ground_state": {"method": "r²SCAN+rVV10", "program": "dft", "energy_above_hull_meV_per_atom": 0, "magnetic_order": "none"}, "notes_on_the_results": {"notes": ["The parameters are for atoms at rest. Velocities are for the γ ray of 77.3 keV. The splitting has the sign of eQVzz, for the ground level's tabulated quadrupole moment Q of +547 mb (Stone, IAEA, INDC(NDS)-0833, 2021).", "At Au the isomer shift comes out as +0.64 mm/s.", "By Löwdin's projections in the DFT code, Au's d orbitals hold 9.36 electrons, and dxy + dx²−y² − (dxz + dyz)/2 − dz² is −0.50, with z along the axis of Vzz. These counts move charge from anions to cations, so they compare only between sites with like neighbours, and to about 0.03 electron. A positive imbalance makes Vzz more positive, but uneven p orbitals, which aren't counted, often outweigh it.", "The isomer shift is against a source in Pt, from the density at the nucleus by a straight line that is fitted to the measured shifts of 12 sites. It misses those by nearly a fifth of their range, so the shift isn't given as a value."]}, "run_times": {"this_property": ["r²SCAN+rVV10 single point with electric field gradients (12 atoms, 90 k-points): 26 s on 4 vCPUs (Intel Xeon).", "r²SCAN+rVV10 single point (12 atoms, 90 k-points): 15 s on 16 vCPUs (Intel Xeon).", "Together these used 5.7 vCPU-minutes."]}}